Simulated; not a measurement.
{"formula": "Ca5(PO4)3F", "space_group": "P6_3/m", "property": "refractive index and optical absorption", "method": {"name": "r²SCAN by independent particles, moved to HSE06's gap, without excitons, local fields, phonons or spin–orbit coupling", "program": "dft", "known_error": "In our tests on 54 crystals with direct gaps over 1.2 eV, it missed the refractive index measured below the gap by 3% on average, while Abbe numbers were about a quarter too high, and absorption near the edge was often only half the measured."}, "notes": ["The onsets share the error of HSE06's gap. In our tests on 19 crystals other than halides to which it gave over 6 eV, HSE06 missed the measured gap, mostly an edge of absorption, by 0.65 eV on average, and was usually too narrow.", "The remaining notes are on the crystal's structure and ground state.", "The gap in r²SCAN is typically 20 to 30% too narrow, by our tests."], "structure": {"cell": {"a": 9.365, "c": 6.869}, "sites": [["Ca", "4f", "1/3", "2/3", 0.0009], ["Ca", "6h", 0.0053, 0.2478, 0.25], ["P", "6h", 0.3986, 0.3686, 0.25], ["O", "6h", 0.1576, 0.6727, 0.25], ["O", "6h", 0.5333, 0.1225, 0.25], ["O", "12i", 0.0856, 0.3415, 0.5696], ["F", "2a", 0, 0, 0.25]], "relaxed_in": "r²SCAN", "starting_structure": "a measured one from the Crystallography Open Database"}, "values": {"refractive_index_at_long_wavelengths": 1.65, "electronic_permittivity": 2.72, "refractive_index_at_589_nm": 1.66, "refractive_index_at_589_nm_by_polarisation": {"across c": 1.66, "along c": 1.67}, "birefringence_at_long_wavelengths": 0.004, "birefringence_at_589_nm": 0.004, "abbe_number": 75, "onset_of_direct_absorption_at_1_per_μm_eV": 8.19, "onset_above_band_gap_eV": 0.71, "onset_of_direct_absorption_at_10_per_μm_eV": 8.48, "direct_absorption_at_589_nm_per_μm": 0, "efficiency_of_an_ideal_solar_cell_0.5_μm_thick_by_direct_absorption_percent": 0.0}, "measured": ["The measured refractive index is 1.628, for light polarised along c, in white light, with oils standardised in sodium light, by immersion in oils, on a powder (Swanson et al., NBS Monograph 25, Section 3, 1964).", "The measured refractive index is 1.633, for light polarised in the basal plane, in white light, with oils standardised in sodium light, by immersion in oils, on a powder (Swanson et al., NBS Monograph 25, Section 3, 1964).", "An index that is measured with visible or near-infrared light lies above its long-wavelength limit, and the more so the nearer the light is to the gap.", "Measured: electronic permittivity 2.67 (apatite, along c).", "Measured: electronic permittivity 2.66 (apatite, in the basal plane).", "Measured: refractive index 1.637 (apatite, single crystal, at 589 nm, mean of ordinary and extraordinary indices).", "Measured: refractive index 1.633 (fluorapatite, single crystal, at 589 nm, in the basal plane, flux-grown, near stoichiometric).", "Measured: refractive index 1.6417 (fluorapatite, single crystal, at 589 nm, along c).", "Measured: refractive index 1.633 (fluorapatite, at 589 nm, synthetic).", "Measured: refractive index 1.634 (apatite, in the basal plane).", "Measured: refractive index 1.63 (at 589 nm, along c).", "Measured: refractive index 1.63 (single crystal, at 587.6 nm).", "Measured: refractive index 1.632 (apatite, at 589 nm, in the basal plane).", "Measured: refractive index 1.6316 (fluorapatite, at 589 nm, along c).", "Measured: size of the birefringence 0.003 (fluorapatite, synthetic)."], "ground_state": {"method": "r²SCAN", "program": "dft", "energy_above_hull_meV_per_atom": 0, "magnetic_order": "none"}, "notes_on_the_results": {"notes": ["Every transition is moved up by 1.07 eV, which makes the least direct gap 7.53 eV, as in HSE06. The band gap in HSE06 is 7.48 eV, and without phonons nothing is absorbed between the two.", "The transition across r²SCAN's least direct gap, at Γ, is forbidden or nearly so: its Kane energy 2|p|²/m is under 0.01 eV. The first transition at that point whose mean Kane energy is 1 eV or more lies 1.00 eV higher.", "Direct absorption that is under 1 per μm, but can still matter in a thick piece, begins at the least direct gap of 7.53 eV.", "The polarisations' onsets lie close together: their spread, from where one reaches 1 per μm to where all do, is 0.07 eV.", "Up to 15 eV, the mean ε₂, smoothed, has a peak of 3.8 at 10.9 eV."]}, "run_times": {"this_property": ["HSE06 single point with band energies (42 atoms, 12 k-points, bands at 1 k-point): 28 s on 16 vCPUs (AMD EPYC).", "r²SCAN single point with independent-particle optics, 2 runs (42 atoms, 36 k-points): 28 s (1 k-point for the optics, 131 empty bands) and 12 min (174 empty bands) on 4 vCPUs (AMD EPYC).", "Together these used 58 vCPU-minutes."]}}